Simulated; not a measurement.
{"material": "amorphous Sb₂₇Ge₅Se₆₈", "nominal_atomic_percent": {"Ge": 5.0, "Sb": 27.0, "Se": 68.0}, "how_its_cells_were_made": "A learned potential (a NEP) cooled 6 melts of about 100 atoms (starting temperature 1200 K) at 0.7 K/ps, under 0.3 GPa, and another, PET-MAD, annealed them. VASP, in r²SCAN+rVV10 without spin, then relaxed each glass's atoms and volume at 0 K. The melts were cooled under a load, which was chosen to bring six trial glasses near their measured densities. So fast a quench leaves more disorder than a real glass has, and the composition may really crystallise or unmix.", "cell": "Number 6 of 6. One cell's values scatter about the glass's.", "atoms_in_the_cell": {"Ge": 5, "Sb": 28, "Se": 70}, "structure": {"method": "A learned potential's quench, last relaxed in r²SCAN+rVV10 by our DFT code.", "cubic_cell_side_angstrom": 14.639, "positions_angstrom": {"Ge": [[1.49, 12.91, 13.12], [5.68, 14.18, 6.82], [1.55, 6.05, 11.75], [6.69, 6.49, 9.38], [2.14, 14.39, 6.78]], "Sb": [[5.92, 5.74, 0.15], [7.1, 1.42, 3.35], [6.93, 10.42, 12.92], [11.32, 13.78, 4.5], [10.53, 11.07, 11.16], [10.45, 3.73, 14.24], [13.33, 11.11, 2.41], [3.52, 12.18, 10.01], [13.35, 3.56, 2.67], [12.04, 8.29, 8.67], [9.04, 13.47, 7.71], [5.46, 12.81, 1.02], [4.53, 4.09, 10.21], [4.98, 10.77, 5.84], [13.3, 7.31, 3.12], [7.53, 1.56, 10.07], [10.17, 3.0, 5.58], [0.17, 9.36, 6.08], [0.43, 8.41, 14.24], [3.49, 7.63, 4.49], [11.33, 8.65, 14.5], [8.2, 9.46, 7.99], [11.31, 3.15, 10.35], [3.86, 2.72, 4.33], [0.02, 4.89, 8.3], [7.9, 8.22, 1.73], [9.22, 11.8, 2.08], [4.71, 2.5, 0.3]], "Se": [[9.47, 11.16, 13.57], [10.64, 10.21, 7.58], [3.99, 1.16, 7.34], [5.69, 4.83, 8.0], [8.13, 6.98, 14.07], [9.05, 3.42, 9.12], [11.1, 5.57, 2.69], [9.66, 1.83, 3.32], [5.85, 7.61, 5.87], [11.25, 14.63, 6.99], [6.3, 3.47, 4.83], [3.15, 0.01, 12.78], [6.09, 12.61, 8.46], [2.96, 4.54, 5.96], [9.27, 14.34, 10.17], [10.0, 5.52, 4.71], [3.32, 0.11, 10.43], [0.65, 2.89, 9.86], [14.36, 13.55, 8.96], [9.18, 12.3, 4.64], [0.46, 8.1, 11.65], [0.57, 9.03, 2.87], [11.29, 8.62, 11.22], [6.51, 5.31, 11.44], [5.47, 8.64, 9.53], [7.85, 13.85, 1.13], [9.92, 1.38, 13.24], [13.14, 11.92, 4.94], [13.27, 10.35, 14.04], [7.15, 9.37, 4.94], [10.83, 5.08, 12.07], [13.09, 6.7, 0.15], [0.95, 12.55, 1.79], [8.07, 10.74, 10.35], [2.08, 13.84, 4.45], [5.16, 8.69, 11.82], [2.35, 8.08, 6.79], [1.16, 11.64, 11.21], [12.64, 2.53, 5.01], [12.06, 4.53, 8.24], [0.47, 5.45, 2.84], [6.32, 6.41, 2.62], [8.83, 6.98, 8.5], [2.43, 5.62, 13.92], [7.65, 0.83, 6.71], [3.61, 4.09, 2.04], [0.7, 3.75, 6.0], [0.15, 0.82, 7.52], [7.14, 2.79, 1.13], [0.82, 1.97, 2.64], [2.93, 6.08, 9.85], [13.9, 0.8, 12.18], [2.18, 11.34, 0.15], [3.99, 0.32, 1.5], [14.11, 9.79, 8.6], [14.63, 4.23, 11.72], [12.75, 14.35, 10.4], [5.19, 13.12, 4.74], [3.74, 10.09, 3.67], [7.68, 1.81, 12.66], [14.63, 0.03, 3.79], [12.77, 2.68, 0.27], [11.18, 9.12, 2.5], [13.17, 7.33, 5.79], [2.37, 12.17, 7.62], [14.2, 13.99, 14.03], [3.88, 7.43, 14.52], [5.52, 12.61, 12.97], [11.42, 12.93, 1.41], [6.03, 9.78, 0.69]]}}, "density": {"method": "The volume that VASP's r²SCAN+rVV10 gave after the learned potential's quench.", "known_error": "It was about 4% under the measured density in 32 chalcogenide glasses and films.", "g_per_cm3": 4.92}, "thermal_conductivity": {"method": "Calculated by the harmonic theory of Allen and Feldman, in r²SCAN+rVV10 without spin, by our plane-wave PAW DFT code. That relaxed the cell's atoms again at its volume, to 0.003 eV/Å, and found its force constants by perturbation theory, at 300 eV and Γ. They were interpolated to 4×4×4 wavevectors. The long-ranged forces of the Born charges are left out in this cell, where the filled and empty levels at that k-point, which may be a defect's, lie within 0.5 eV, and the levels there are smeared by 0.05 eV. A mode's diffusivity sums its couplings to the others by the heat flux, and we gave that sum's delta function a Gaussian's standard deviation of 0.33 meV, which is four spacings of the lower half of the modes. The modes have Bose–Einstein statistics, and the structure is frozen at every temperature. Anharmonicity, the long free paths of sound waves, any electrons' heat and a film's interfaces are left out.", "known_error": "It usually reads low, and it failed its check on changes. For about 35 chalcogenide glasses and films at room temperature, it gave a median of about 0.75 of the measured value, and 0.6 to 1.15 for eight in ten. Most bulk selenides read about 0.7, as did Ge₂Sb₂Te₅, the best-measured film, while one laboratory's films and two Te-rich glasses mostly read high. It followed the changes among bulk Ge–Ga–Se glasses, but among like tellurides it did worse than assuming none. Other temperatures are unchecked, and many such glasses soften or crystallise below 600 K.", "at_300_k_w_per_m_k": 0.146, "along_x_y_and_z_at_300_k_w_per_m_k": [0.142, 0.124, 0.172], "by_temperature_w_per_m_k": {"100 K": 0.133, "150 K": 0.14, "200 K": 0.143, "250 K": 0.145, "300 K": 0.146, "400 K": 0.147, "500 K": 0.147, "600 K": 0.147}}, "run_times": ["r²SCAN+rVV10 relaxation, perturbation theory and Allen–Feldman sums in our DFT code (103 atoms): 1,019 s on 16 vCPUs (AMD EPYC)."]}